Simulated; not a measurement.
{"formula": "C8H14O12Sr2", "space_group": "P2_1/c", "property": "lattice thermal conductivity", "of": {"temperature_K": 600}, "method": {"name": "the phonons' Boltzmann equation with three-phonon, four-phonon and isotope scattering, and wave-like tunnelling between branches, on forces from r²SCAN+rVV10", "program": "The DFT code, phono3py 4.13 and FourPhonon 1.3, with our own scripts for the force constants", "known_error": "In our tests near 300 K, some in PBEsol, crystals that were too anharmonic for this method or had imaginary modes came out at 0.3 to 4 times the measured value."}, "notes": ["An element's sites are numbered in the order in which the structure lists them.", "Wavevectors q are in the reciprocal axes of the conventional cell.", "The remaining notes are on the crystal's structure and ground state.", "The gap in r²SCAN+rVV10 is typically 20 to 30% too narrow, by our tests."], "caution": "Some of these results are doubtful; see the notes after them.", "structure": {"cell": {"a": 8.65, "b": 7.818, "c": 12.56, "beta": 127.55}, "sites": [["Sr", "4e", 0.1131, 0.0436, 0.3925], ["H", "4e", 0.0179, 0.573, 0.6196], ["H", "4e", 0.302, 0.6285, 0.609], ["H", "4e", 0.2901, 0.673, 0.3041], ["H", "4e", 0.3349, 0.0933, 0.1156], ["H", "4e", 0.3234, 0.5457, 0.2232], ["H", "4e", 0.3438, 0.1206, 0.8908], ["H", "4e", 0.4785, 0.2355, 0.5005], ["C", "4e", 0.0251, 0.1967, 0.0991], ["C", "4e", 0.0628, 0.016, 0.076], ["C", "4e", 0.2807, 0.5086, 0.6444], ["C", "4e", 0.4096, 0.5274, 0.7963], ["O", "4e", 0.015, 0.7208, 0.3208], ["O", "4e", 0.0305, 0.1835, 0.5342], ["O", "4e", 0.265, 0.5559, 0.2706], ["O", "4e", 0.3367, 0.5959, 0.848], ["O", "4e", 0.3481, 0.2161, 0.9427], ["O", "4e", 0.4145, 0.5179, 0.137]], "relaxed_in": "r²SCAN+rVV10", "starting_structure": "a measured one from the Crystallography Open Database"}, "values": {"conductivity_W_per_m_K": null}, "ground_state": {"method": "r²SCAN+rVV10", "program": "dft", "energy_above_hull_meV_per_atom": 71, "magnetic_order": "none"}, "notes_on_the_results": {"notes": ["The conductivity isn't settled, since the calculation gives its phonons a mean width of 63.2% of their frequencies, counting none as over 100%, which is too wide for the method, whose limit is 8%. That width may be the method's error, since the crystal has stiff bonds, with phonons up to 3634 cm⁻¹, and where such bonds swing, as in a molecular ion, this method can overstate four-phonon scattering. Without four-phonon scattering, whose calculated rates are unsure once they are so high, the mean width would be 7.6%. The fitted force constants give no imaginary phonon.", "The solution itself came to 1.94 W/(m K), as a mean over directions. That and the figures below may be far off, and count as no values. In our tests, crystals that were too anharmonic mostly came out at 0.4 to 0.9 times their measured conductivities, but CuI at 4 times. The force constants were fitted to the forces in 70 randomly displaced supercells, with Born charges found by perturbation theory with r²SCAN.", "By direction, the solution came to 1.92 W/(m K) along a, 2.36 along b and 1.94 along c, and its principal values are 1.41, 2.05 and 2.36. The lowest lies 25° from the normal to b and c.", "The heat capacity is 2.98 MJ/(m³ K). In displacements as large as classical thermal motion's, the cubic forces are 20% of the harmonic ones. The strongest bonds set that figure, which says little of a loosely held atom. Over all the modes, most of which carry little heat, the phonons' widths are on average 63.2% of their frequencies, and would be 7.6% without four-phonon scattering. Four-phonon collisions make 75% of the scattering of those that carry the heat.", "Half of the heat is carried by phonons below 35 cm⁻¹, and nine tenths below 114, in a spectrum that reaches 3634 and whose widest gap runs from 1659 to 2987. Half is carried by free paths of over 1.2 nm, in modes that hold 0.21% of the heat capacity. Half is carried by phonons that are faster than 2.8 km/s, and half by those that live longer than 0.47 ps. These medians follow whichever modes still carry the heat, so more scattering can raise them.", "By frequency, 56% of the heat is carried below 40 cm⁻¹, and from there, in steps of 20 cm⁻¹, the shares are 26, 4, 2, 2, 1, 2, 1 and 1%, with 5% above 200. By branch, counted from the lowest at each wavevector, the first 6 carry 34, 43, 6, 1, 1 and 1%, and the other 210 together 14%.", "These are the 8 modes with the largest shares of the heat on this mesh of 45 wavevectors, each with its number of equivalent wavevectors, its frequency, speed and lifetime, and their joint share: branch 2 at q = (0, 0, 1/3), ×2, 35 cm⁻¹, 3.4 km/s, 1.2 ps, 15.2%; branch 1 at q = (0, 0, 1/3), ×2, 29 cm⁻¹, 2.8 km/s, 0.98 ps, 8.4%; branch 1 at q = (1/3, 0, −1/3), ×2, 35 cm⁻¹, 2.9 km/s, 0.75 ps, 7.8%; branch 2 at q = (0, 1/5, 0), ×2, 27 cm⁻¹, 3.0 km/s, 1.2 ps, 7.3%; branch 2 at q = (1/3, 0, −1/3), ×2, 36 cm⁻¹, 3.3 km/s, 0.50 ps, 6.9%; branch 2 at q = (1/3, 1/5, −1/3), ×4, 44 cm⁻¹, 2.5 km/s, 0.38 ps, 4.6%; branch 1 at q = (0, 1/5, 1/3), ×4, 31 cm⁻¹, 2.3 km/s, 0.46 ps, 4.1%; branch 3 at q = (0, 1/5, 0), ×2, 43 cm⁻¹, 4.6 km/s, 0.26 ps, 3.8%. The modes nearest Γ also stand for the longer waves that the mesh misses, so their shares, and those of the lowest frequencies, depend on the mesh. The four-phonon rates are sampled at random, so the lifetime and share of a mode that is scattered mostly that way can be far off.", "It would be 14% higher without four-phonon scattering, the same with one isotope of each element, and the same by relaxation times. Tunnelling between modes gives 97% of it, or 1.9 W/(m K), which is left out of the shares of the heat above. In grains of 100 nm, whose walls scatter every phonon, it is 1.94 W/(m K), or 100% as much. That includes 1.9 W/(m K) of tunnelling, which was calculated again with the walls' scattering added to the modes' widths. Of the heat in those grains, tunnelling aside, half is carried below 35 cm⁻¹ and nine tenths below 116, and the lowest three branches carry 83%. With tunnelling, the conductivity within such a grain is 1.91 W/(m K) along a, 2.36 along b and 1.94 along c. Tunnelling isn't calculated again for the mean values without four-phonon scattering and with one isotope of each element, but is held at 1.9 W/(m K).", "By the fitted force constants, the lowest optical mode at Γ is 58 cm⁻¹, with 64% of its kinetic energy on O (20% on O6 and 14% on O1) and 26% on Sr; and the lowest mode of the waves that double the cell, at q = (1/2, 0, 0), is 34 cm⁻¹, moving the atoms mostly along b, with 44% of its kinetic energy on Sr, 30% on O and 22% on C. Under 40 cm⁻¹ the fit can be off by tens of cm⁻¹, and can hide a weak instability. A mode can be low because its atoms are heavy, so these shares needn't show which atom is held most loosely.", "At 600 K its phonons are strongly damped. Heat then also shifts their frequencies, which is left out, and can change the value by a third or more. The widths and the four-phonon share may be too high, and the conductivity too low, since the crystal has stiff bonds, with phonons up to 3634 cm⁻¹, and where such bonds swing, as in a molecular ion, this method can overstate four-phonon scattering. Hydrogen's zero-point motion is large, and its effect on the force constants is left out. In our test, r²SCAN gave LiH 1.5 times its measured conductivity, and NaH 3 times a pressed pellet's.", "A separate calculation of its harmonic spectrum, by frozen waves, found no imaginary mode at its own wavevectors."]}, "run_times": {"this_property": ["Drawing of randomly displaced supercells: 27 s on 4 vCPUs (AMD EPYC).", "r²SCAN+rVV10 single point, 74 runs: from 11 s (216 atoms, 1 k-point) to 2.1 min (360 atoms, 4 k-points) on 16 vCPUs, summing to 41 min.", "r²SCAN DFPT permittivity and Born charges with their ground state (72 atoms, 18 k-points, further k-points of its own for the field's response): 36 s on 16 vCPUs (AMD EPYC).", "phono3py and FourPhonon, phonon Boltzmann transport with three-phonon scattering and randomly sampled four-phonon processes, after a fit of force constants to given forces (72 atoms, 45 three-phonon q-points): 49 min on 32 vCPUs (AMD EPYC).", "Together these used 37 vCPU-hours."]}}